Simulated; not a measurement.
{"formula": "CeReB4", "space_group": "Pbam", "property": "plasma frequency and Fermi velocity", "method": {"name": "r²SCAN", "program": "The DFT code and BoltzTraP2 26.3.1", "known_error": "In our tests on 28 metals, its plasma frequencies missed the measured ones by 13% in the median and were mostly too high, most of all in the magnets Fe and FeSn, at 1.7 and 2.6 times the measured."}, "notes": ["BoltzTraP2 interpolated the bands from 936 irreducible k-points. The sums over the Fermi surface are at 300 K, without spin–orbit coupling. The plasma frequency is Drude's, unscreened. All electrons are taken to have one mean free path λ, which isn't calculated. Correlations that make electrons heavier are left out.", "Where Ce's 4f states lie at the Fermi level, their correlation can make the real velocity and plasma frequency far lower.", "The remaining notes are on the crystal's structure and ground state.", "r²SCAN leaves the 4f electron of trivalent Ce at the Fermi level, which can make an insulator a metal. A partly filled 4f shell has several states in r²SCAN, and a calculation can end in one that is up to 0.1 eV per atom above the lowest."], "structure": {"cell": {"a": 6, "b": 11.626, "c": 3.675}, "sites": [["Ce", "4g", 0.1261, 0.1504, 0], ["Re", "4g", 0.1353, 0.4089, 0], ["B", "4h", 0.025, 0.6901, 0.5], ["B", "4h", 0.1118, 0.5459, 0.5], ["B", "4h", 0.1389, 0.9687, 0.5], ["B", "4h", 0.2155, 0.8153, 0.5]], "relaxed_in": "r²SCAN", "starting_structure": "a measured one from the Crystallography Open Database"}, "values": {"plasma_frequency_eV": 2.06, "rms_fermi_velocity_1e5_m_per_s": 2.29, "resistivity_times_mean_free_path_1e-16_ohm_m2": 28.9, "lowest_plasma_frequency_eV": 2.01, "highest_plasma_frequency_eV": 2.11, "resistivity_times_mean_free_path_along_best_axis_1e-16_ohm_m2": 26.7, "resistivity_times_mean_free_path_along_worst_axis_1e-16_ohm_m2": 34.2}, "ground_state": {"method": "r²SCAN", "program": "dft", "energy_above_hull_meV_per_atom": 0, "magnetic_order": "none"}, "notes_on_the_results": {"notes": ["The plasma frequency is 2.11 eV along a, 2.06 along c and 2.01 along b, with a root mean square of 2.06. On their own k-mesh, these sums have 0.33 states per eV and atom at the Fermi level.", "The resistivity times λ is 26.7 × 10⁻¹⁶ Ω m² along a, 27.0 along c and 34.2 along b, with a harmonic mean of 28.9."]}, "run_times": {"this_property": ["r²SCAN single point with band energies, 7 runs (24 atoms, 210 k-points): from 29 s (bands at 64 k-points) to 79 s (bands at 936 k-points) on 16 vCPUs (AMD EPYC), summing to 5.3 min.", "BoltzTraP2, band interpolation and Boltzmann transport, 4 runs (24 atoms, 10 bands): from 3 s (64 irreducible k-points) to 7 s (936 irreducible k-points) on 4 vCPUs (AMD EPYC), summing to 17 s.", "Together these used 86 vCPU-minutes."]}}